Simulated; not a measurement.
{"material": "amorphous Hf₅₃Sr₄₇ oxide", "nominal_atomic_percent": {"Hf": 20.95, "O": 60.47, "Sr": 18.58}, "how_its_cells_were_made": "The learned potential PET-MAD-S 1.6 cooled 6 melts of about 100 atoms (starting temperature 4300 to 4500 K) at 94 to 300 K/ps, with its pressure corrected to DFT's, to 45% of their starting temperature, and then to 300 K in a few ps. VASP, in r²SCAN+rVV10 without spin, then relaxed each glass's atoms and volume at 0 K. Springs kept the hot anions from pairing. So fast a quench leaves more disorder than a real glass has, and the composition may really crystallise or unmix.", "cell": "Number 1 of 6. One cell's values scatter about the glass's.", "atoms_in_the_cell": {"Hf": 21, "O": 61, "Sr": 19}, "structure": {"method": "A learned potential's quench, last relaxed in r²SCAN+rVV10 by our DFT code.", "cubic_cell_side_angstrom": 11.648, "positions_angstrom": {"Hf": [[9.28, 10.66, 3.47], [9.78, 1.13, 0.07], [2.43, 0.11, 10.6], [3.85, 0.39, 2.26], [10.28, 6.48, 9.82], [4.86, 2.94, 6.94], [2.07, 3.3, 4.57], [10.36, 7.73, 4.06], [1.59, 2.7, 1.6], [2.62, 5.84, 11.3], [4.85, 3.85, 3.06], [5.53, 5.98, 6.29], [7.7, 5.26, 3.36], [8.51, 4.2, 11.51], [6.3, 10.84, 10.96], [11.49, 11.02, 8.83], [1.15, 8.25, 10.38], [10.7, 8.84, 6.97], [6.47, 11.55, 5.01], [7.8, 2.8, 5.46], [1.68, 1.86, 7.82]], "O": [[10.82, 7.05, 5.94], [11.53, 1.91, 0.95], [5.56, 5.71, 3.11], [0.35, 8.86, 8.72], [0.51, 3.58, 3.13], [8.82, 2.75, 1.26], [8.35, 0.91, 4.56], [9.11, 2.57, 6.87], [11.05, 7.9, 11.36], [4.95, 0.39, 3.95], [2.4, 1.6, 3.26], [9.74, 10.49, 7.94], [6.3, 1.52, 6.25], [2.31, 1.98, 9.79], [6.61, 4.15, 6.44], [4.88, 2.35, 1.73], [9.48, 6.34, 3.01], [11.07, 11.47, 10.71], [11.43, 1.26, 8.21], [1.58, 4.2, 0.28], [6.83, 3.34, 3.59], [5.96, 10.09, 6.17], [0.96, 6.19, 9.95], [4.36, 5.09, 11.25], [1.39, 3.76, 7.91], [6.52, 8.91, 11.25], [7.24, 10.33, 3.57], [4.18, 7.16, 5.5], [4.26, 11.16, 10.38], [2.28, 7.06, 1.14], [9.79, 9.03, 2.5], [7.23, 6.53, 4.97], [0.47, 7.75, 3.3], [10.38, 5.07, 11.4], [9.58, 9.34, 5.24], [3.32, 1.56, 6.67], [9.34, 0.14, 1.84], [2.9, 4.25, 2.73], [1.79, 9.92, 11.34], [11.1, 11.44, 3.88], [2.82, 10.35, 2.59], [0.81, 2.08, 5.69], [4.34, 4.87, 7.53], [9.52, 7.77, 8.31], [3.12, 7.59, 10.22], [9.06, 4.18, 4.62], [5.31, 11.19, 1.13], [1.62, 5.05, 5.33], [7.71, 5.39, 1.35], [5.21, 2.12, 8.65], [2.66, 1.13, 0.68], [1.91, 11.34, 8.66], [6.64, 11.09, 9.03], [7.78, 0.49, 11.32], [6.93, 3.77, 10.41], [9.51, 2.58, 10.39], [0.34, 10.35, 6.59], [8.38, 6.28, 10.41], [6.45, 6.96, 7.67], [4.16, 3.52, 4.93], [10.42, 5.1, 8.45]], "Sr": [[5.89, 8.42, 4.26], [0.43, 9.81, 1.76], [11.6, 5.75, 1.65], [8.52, 7.73, 0.75], [7.53, 9.2, 8.01], [10.28, 2.2, 3.12], [3.93, 8.97, 0.54], [8.63, 5.89, 7.0], [6.03, 6.1, 9.95], [10.32, 0.55, 6.17], [2.62, 6.58, 3.69], [7.69, 1.84, 8.94], [11.11, 4.15, 6.33], [2.18, 5.96, 7.54], [0.08, 3.52, 10.03], [1.7, 11.4, 4.82], [4.56, 11.4, 7.93], [4.64, 2.79, 10.89], [7.05, 1.25, 2.0]]}}, "density": {"method": "The volume that VASP's r²SCAN+rVV10 gave after the learned potential's quench.", "known_error": "It was 4% from the measured density (root mean square) in 45 oxide glasses and dense films.", "g_per_cm3": 6.71}, "thermal_conductivity": {"method": "Calculated by the harmonic theory of Allen and Feldman, in r²SCAN+rVV10 without spin, by our plane-wave PAW DFT code. That relaxed the cell's atoms again at its volume, to 0.003 eV/Å, and found its force constants by perturbation theory, at 500 eV and Γ. They were interpolated to 4×4×4 wavevectors, with the long-ranged forces of the Born charges. A mode's diffusivity sums its couplings to the others by the heat flux, and we gave that sum's delta function a Gaussian's standard deviation of 0.88 meV, which is four spacings of the lower half of the modes. The modes have Bose–Einstein statistics, and the structure is frozen at every temperature. Anharmonicity, the long free paths of sound waves, any electrons' heat and a film's interfaces are left out.", "known_error": "It usually reads low, and it failed its check on films. For about 55 bulk oxide glasses at room temperature, it gave a median 0.8 of the measured value, and 0.65 to 1.1 for eight in ten. About a quarter of those were measured as diffusivities, which we multiplied by our own heat capacities. For 19 oxide and nitride films the median was 0.8 too, but that range was 0.5 to 1.6, and it predicted the changes between one laboratory's films no better than assuming none. In–Zn and In–Ga–Zn oxides read 0.45 to 0.75, and no oxide of Hf or Zr could be checked. Other temperatures are nearly unchecked, and the cold values can be much lower still, as Si₃N₄'s was at 100 K.", "at_300_k_w_per_m_k": 0.632, "along_x_y_and_z_at_300_k_w_per_m_k": [0.674, 0.604, 0.618], "by_temperature_w_per_m_k": {"100 K": 0.366, "150 K": 0.473, "200 K": 0.546, "250 K": 0.597, "300 K": 0.632, "400 K": 0.675, "500 K": 0.698, "600 K": 0.712}}, "dielectric_response": {"method": "Perturbation theory in r²SCAN+rVV10 by our DFT code, on a shifted 2×2×2 mesh, with the ions' part from the harmonic modes at Γ. One soft mode can dominate that part in a cell.", "known_error": "These weren't themselves checked against measurements. In 356 oxide cells both constants were a median 2% above those of a method in VASP, whose static constant erred by about 25% against measured oxides. That one was 1.6 to 1.8 times too high for five of nine films with much La or Zr, and only 0.4 to 0.6 of the four highest measured constants, those of Nb₂O₅, SrTa₂O₆, LaLuO₃ and a bismuth borate.", "electronic_dielectric_constant": 3.57, "static_dielectric_constant": 14.2, "mean_born_charges_e": {"Hf": 4.42, "O": -2.3, "Sr": 2.5}}, "notes_on_the_results": {"remarks": ["1 of the 6 melts showed Bragg peaks at first, and ended amorphous only when cooled again, faster."]}, "run_times": ["r²SCAN+rVV10 relaxation, perturbation theory with a field and Allen–Feldman sums in our DFT code (101 atoms): 954 s on 16 vCPUs (AMD EPYC)."]}